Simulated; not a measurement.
{"material": "amorphous SiO₂/largely crystalline HfO₂ with an oxide layer of 75% Nb and 25% Dy", "family": "dipole layers between amorphous silica and largely crystalline hafnia", "design": {"dopant": "Dy", "codopant": "Nb", "share": 75}, "added_cations_1e14_per_cm2": {"Dy": 1.81, "Nb": 5.44}, "method": "Learned potentials made this structure. NEP89 quenched the two films, and PET-MAD relaxed them, and then, with every mass set to 25 u, melted the middle of the stack at 5000 K, held it at 3200 K for 4.5 ps, cooled it to 1400 K in 9 ps and then to 100 K, and relaxed it. r²SCAN in our DFT code at 500 eV (PAW, Γ point, dipole correction) then relaxed it for up to 12 steps, towards 0.12 eV/Å. Atoms tagged 0 stayed where the potentials put them, and those tagged 2 moved as one body. The undoped stacks' and crystalline oxides' values were calculated beforehand in our DFT code, with the same PAW files. A threshold shift is the vacuum step of a blank, which is the same stack with a layer of HfO₂, less this stack's. The learned potential is poor for open 4f shells, so it melted Y in place of Dy, and only the DFT relaxation tells the two apart. There Dy is trivalent, with its 4f electrons held in the core, so their levels are left out of the gap.", "check_against_measurements": "This method missed its check: for six elements, differences between mean shifts were 0.32 V off, where 0.25 was allowed and predicting no change gives 0.44. That supports a large change's direction, and not its size. The other quantities are unchecked. Measured with Dy alone, in other stacks: about −0.25 V from a 1 nm cap, of which an unknown share reached the interface (Van Elshocht et al., Journal of Vacuum Science and Technology B 27, 209, 2009). No measured shift was compared for Nb.", "limits": "There is no silicon channel, gate metal or fixed charge, and the layer was put at the interface by hand. The potentials have no explicit long-range electrostatics. PET-MAD's energies favour large dipoles more than r²SCAN's do, so it probably exaggerates differences between layers. The slab's free faces can set its gap. The melt's height is fixed by an assumed volume for each oxide, which the added thickness mostly repeats.", "note": "This is one small glass. Its step scatters from glass to glass by 0.6 to 1.2 V, depending on the layer, so only the mean of many is a prediction. A state's shares are as our DFT code divides it among the atoms, and another division would give other shares.", "caution": "Some of these results are doubtful; see the notes after them.", "zero_of_the_shifts": "The blank only adds HfO₂ to HfO₂, which should shift nothing, yet its vacuum step lies 0.26 ± 0.05 V from that of the stack with no layer, for an unknown cause. So the zero of these shifts is unsure by about that much, and those from the blank were mostly more negative than the measured ones. This layer's mean shift is negative from the blank and positive from the stack with no layer, so the calculation doesn't show which way it moves a threshold.", "threshold_shift_of_all_cells_V": {"mean": -0.151, "standard_error": 0.07, "cells": 128, "mean_from_the_stack_with_no_layer": 0.113}, "r2SCAN": {"vacuum_step_hafnia_less_silica_eV": -1.937, "slab_gap_eV": 3.272, "highest_filled_state_shares": {"O": 0.94, "Si": 0.0, "Hf": 0.04, "Dy": 0.0, "Nb": 0.01}, "lowest_empty_state_shares": {"O": 0.32, "Si": 0.01, "Hf": 0.03, "Dy": 0.01, "Nb": 0.64}, "threshold_shift_V": 0.277, "largest_force_left_eV_per_angstrom": 0.315, "dopants": {"Dy": {"effective_coordination_number": 5.82, "oxygen_bond_angstrom": 2.288, "share_of_its_oxygens_on_Si": 0.31, "share_of_its_oxygens_on_Hf": 0.46}, "Nb": {"effective_coordination_number": 4.65, "oxygen_bond_angstrom": 1.912, "share_of_its_oxygens_on_Si": 0.42, "share_of_its_oxygens_on_Hf": 0.35}}, "Si_O_Si_bridges": 41, "oxygens_on_one_Si": 14, "O_O_bonds": 0}, "structure_from_the_learned_potentials": {"cell_angstrom": [10.5, 10.5, 30.0], "elements": "O O O O O O Si O O O O Si O Si O O O O O O Si Si O O O Si O O Si Si O O Si O O O Si Si O O O Si O Si O Si O O O O O Si Si Si O O Si Si O Si O Si O Si O O O Si O O O Si O Hf Hf O O Hf O Hf Hf O O Hf O O Hf O O O O O Hf Hf Hf O O O O O O Hf O Hf O O O Hf O Hf O Hf Hf Hf O O Hf O O O O O O Hf O O O O O O O O Hf O O O Hf Hf O O Hf Hf O O O O Dy Nb O Nb Nb O O O Nb O O O O Dy O Nb O O O O O O Nb O", "tags": "01110010100100101010101110010100001011001011010001100111001001001101110112221122112222222111111122212222122211122111112121111222112112212122211111111111111111111111111111", "positions_angstrom": [[5.513, 0.102, 5.757], [9.462, 1.124, 10.201], [6.291, 5.142, 14.049], [6.412, 6.812, 10.22], [1.048, 9.253, 6.52], [4.401, 6.578, 8.645], [4.355, 3.651, 9.926], [0.268, 1.223, 5.716], [7.727, 8.474, 11.644], [9.171, 1.807, 7.702], [7.974, 6.078, 5.588], [1.207, 8.706, 17.796], [6.774, 4.021, 6.566], [9.333, 6.546, 8.33], [5.047, 2.518, 10.922], [2.059, 8.61, 8.834], [9.647, 2.9, 12.61], [5.366, 3.629, 8.648], [9.133, 6.739, 9.938], [2.837, 3.448, 9.208], [5.201, 7.625, 9.552], [8.251, 4.642, 6.366], [4.064, 4.934, 10.951], [7.961, 5.871, 12.091], [0.687, 6.777, 15.007], [6.03, 10.327, 8.771], [4.247, 4.987, 6.603], [6.449, 0.326, 10.183], [10.263, 1.562, 8.854], [2.493, 8.326, 10.371], [8.074, 7.434, 7.775], [4.642, 2.486, 6.349], [9.298, 1.867, 6.082], [9.106, 3.44, 5.644], [9.79, 8.931, 14.157], [2.879, 0.58, 6.256], [6.05, 1.32, 11.391], [2.641, 5.5, 11.596], [4.71, 0.629, 8.23], [7.489, 8.835, 5.661], [10.135, 0.418, 12.446], [4.408, 0.924, 6.64], [2.093, 6.815, 10.806], [1.263, 0.281, 12.039], [7.22, 0.104, 7.717], [1.948, 5.796, 14.642], [5.75, 8.758, 8.534], [9.016, 5.047, 7.756], [2.831, 7.26, 6.7], [1.751, 1.63, 11.201], [1.73, 9.481, 11.197], [1.318, 0.357, 6.636], [1.547, 7.996, 7.427], [1.64, 3.052, 10.317], [2.646, 5.929, 13.166], [1.604, 4.265, 11.394], [7.268, 7.373, 6.341], [4.265, 6.544, 7.023], [3.485, 5.38, 18.639], [5.257, 3.793, 7.035], [1.049, 0.831, 8.173], [7.616, 5.93, 13.658], [5.643, 7.14, 6.381], [7.098, 10.354, 6.106], [1.738, 10.477, 13.565], [4.136, 8.367, 10.548], [0.276, 7.023, 7.709], [9.168, 1.627, 11.768], [5.373, 0.288, 12.426], [0.352, 2.999, 9.372], [8.124, 0.929, 5.444], [7.859, 7.018, 10.939], [8.934, 7.977, 16.853], [0.565, 1.895, 24.125], [0.565, 7.15, 24.124], [5.818, 3.048, 24.547], [0.484, 4.757, 18.877], [5.943, 3.36, 19.196], [9.319, 8.3, 24.548], [9.316, 9.735, 23.02], [0.511, 0.596, 20.396], [9.334, 9.855, 20.859], [2.31, 8.298, 24.55], [7.565, 7.152, 24.129], [7.565, 0.646, 22.539], [4.064, 0.646, 22.537], [2.315, 4.484, 23.027], [5.816, 8.299, 24.556], [9.316, 5.858, 24.497], [5.747, 4.98, 20.715], [7.558, 2.079, 18.779], [2.188, 7.306, 20.633], [5.938, 9.148, 18.559], [9.14, 8.508, 19.099], [7.646, 0.779, 20.435], [5.816, 2.916, 17.181], [7.569, 3.372, 22.732], [4.065, 5.897, 22.542], [0.568, 5.889, 22.544], [7.319, 2.938, 15.167], [0.567, 3.363, 22.735], [4.065, 7.148, 24.128], [5.812, 0.608, 24.494], [2.314, 9.733, 23.018], [2.551, 3.231, 17.114], [0.565, 8.613, 22.725], [2.318, 5.856, 24.498], [5.817, 4.488, 23.023], [0.495, 9.842, 18.777], [4.232, 0.767, 20.395], [0.929, 2.202, 19.281], [5.815, 9.736, 23.024], [9.319, 4.486, 23.026], [7.673, 5.944, 20.416], [4.753, 7.472, 19.191], [9.336, 4.7, 20.89], [2.263, 3.664, 19.032], [5.891, 9.926, 20.793], [2.313, 3.045, 24.555], [9.335, 1.91, 20.553], [4.066, 3.371, 22.738], [5.279, 8.173, 16.82], [2.307, 4.697, 20.876], [3.82, 6.271, 20.473], [5.019, 8.439, 13.721], [9.314, 0.605, 24.492], [4.066, 8.62, 22.739], [0.565, 0.639, 22.54], [3.934, 2.631, 19.524], [6.0, 2.011, 20.691], [7.564, 5.898, 22.544], [0.881, 1.857, 15.06], [7.614, 1.629, 16.716], [9.316, 3.047, 24.552], [5.813, 5.857, 24.497], [5.474, 5.484, 16.751], [7.566, 1.902, 24.121], [0.592, 6.15, 20.371], [7.564, 8.62, 22.738], [2.314, 0.603, 24.491], [4.064, 1.898, 24.123], [9.428, 3.357, 19.061], [2.37, 10.482, 20.874], [9.383, 7.197, 20.61], [2.697, 8.179, 17.596], [6.332, 0.099, 16.963], [4.92, 9.912, 15.491], [0.219, 10.462, 14.87], [7.829, 10.034, 18.83], [2.607, 2.593, 15.444], [4.071, 6.779, 17.297], [3.446, 0.996, 15.6], [4.185, 3.505, 14.711], [9.157, 0.821, 15.465], [5.748, 4.055, 15.545], [7.605, 7.482, 14.185], [1.394, 4.28, 14.778], [8.898, 5.478, 14.601], [0.861, 9.443, 16.329], [9.701, 3.319, 14.742], [4.356, 10.323, 18.719], [6.461, 9.214, 13.01], [9.287, 2.932, 17.111], [7.662, 4.577, 18.968], [3.078, 6.193, 15.762], [7.334, 7.543, 19.222], [6.924, 10.157, 14.445], [7.538, 1.684, 11.944], [9.385, 7.444, 15.189], [0.371, 7.451, 18.468]]}, "structure_after_r2SCAN": {"cell_angstrom": [10.5, 10.5, 30.0], "elements": "O O O O O O Si O O O O Si O Si O O O O O O Si Si O O O Si O O Si Si O O Si O O O Si Si O O O Si O Si O Si O O O O O Si Si Si O O Si Si O Si O Si O Si O O O Si O O O Si O Hf Hf O O Hf O Hf Hf O O Hf O O Hf O O O O O Hf Hf Hf O O O O O O Hf O Hf O O O Hf O Hf O Hf Hf Hf O O Hf O O O O O O Hf O O O O O O O O Hf O O O Hf Hf O O Hf Hf O O O O Dy Nb O Nb Nb O O O Nb O O O O Dy O Nb O O O O O O Nb O", "tags": "01110010100100101010101110010100001011001011010001100111001001001101110112221122112222222111111122212222122211122111112121111222112112212122211111111111111111111111111111", "positions_angstrom": [[5.513, 0.102, 5.757], [9.485, 1.031, 10.163], [6.943, 4.839, 14.128], [6.456, 6.916, 10.296], [1.048, 9.253, 6.52], [4.401, 6.578, 8.645], [4.375, 3.594, 9.91], [0.268, 1.223, 5.716], [7.778, 8.529, 11.822], [9.171, 1.807, 7.702], [7.974, 6.078, 5.588], [2.183, 8.045, 17.599], [6.774, 4.021, 6.566], [9.333, 6.546, 8.33], [5.112, 2.481, 10.915], [2.059, 8.61, 8.834], [9.877, 2.785, 12.481], [5.366, 3.629, 8.648], [9.141, 6.84, 9.931], [2.837, 3.448, 9.208], [5.216, 7.628, 9.562], [8.251, 4.642, 6.366], [4.172, 4.902, 10.88], [8.118, 5.921, 12.082], [1.373, 6.198, 15.169], [6.03, 10.327, 8.771], [4.247, 4.987, 6.603], [6.453, 0.278, 10.202], [10.263, 1.562, 8.854], [2.502, 8.255, 10.345], [8.074, 7.434, 7.775], [4.642, 2.486, 6.349], [9.298, 1.867, 6.082], [9.106, 3.44, 5.644], [10.774, 8.508, 14.014], [2.879, 0.58, 6.256], [6.133, 1.307, 11.396], [2.77, 5.446, 11.541], [4.71, 0.629, 8.23], [7.489, 8.835, 5.661], [10.271, 0.302, 12.39], [4.408, 0.924, 6.64], [2.14, 6.734, 10.78], [1.36, 0.22, 11.927], [7.22, 0.104, 7.717], [2.641, 5.371, 14.591], [5.75, 8.758, 8.534], [9.016, 5.047, 7.756], [2.831, 7.26, 6.7], [1.819, 1.569, 11.088], [1.67, 9.368, 11.13], [1.318, 0.357, 6.636], [1.547, 7.996, 7.427], [1.655, 3.029, 10.309], [3.019, 5.843, 13.089], [1.712, 4.213, 11.422], [7.268, 7.373, 6.341], [4.265, 6.544, 7.023], [4.263, 4.788, 18.438], [5.257, 3.793, 7.035], [1.049, 0.831, 8.173], [8.153, 5.797, 13.682], [5.643, 7.14, 6.381], [7.098, 10.354, 6.106], [2.158, 10.474, 13.316], [4.131, 8.348, 10.551], [0.276, 7.023, 7.709], [9.296, 1.502, 11.739], [5.482, 0.322, 12.51], [0.331, 2.998, 9.407], [8.124, 0.929, 5.444], [7.915, 7.11, 11.002], [9.84, 7.514, 16.819], [1.53, 1.2, 23.889], [1.531, 6.454, 23.887], [6.783, 2.353, 24.311], [1.378, 4.055, 18.609], [6.861, 2.664, 18.922], [10.284, 7.604, 24.312], [10.282, 9.04, 22.784], [1.46, -0.048, 20.16], [10.331, 9.199, 20.669], [3.276, 7.602, 24.314], [8.53, 6.456, 23.892], [8.53, -0.05, 22.303], [5.03, -0.05, 22.301], [3.281, 3.789, 22.791], [6.781, 7.604, 24.32], [10.281, 5.162, 24.261], [6.692, 4.264, 20.48], [8.432, 1.365, 18.488], [3.129, 6.606, 20.473], [6.954, 8.39, 18.489], [10.14, 7.83, 18.937], [8.593, 0.138, 20.203], [6.573, 2.179, 16.911], [8.534, 2.676, 22.496], [5.031, 5.202, 22.306], [1.534, 5.193, 22.308], [8.128, 2.495, 14.915], [1.532, 2.667, 22.498], [5.03, 6.452, 23.892], [6.778, -0.088, 24.258], [3.28, 9.037, 22.782], [3.458, 2.816, 16.79], [1.531, 7.917, 22.489], [3.284, 5.16, 24.262], [6.782, 3.793, 22.786], [1.463, 9.149, 18.612], [5.154, 0.083, 20.138], [1.854, 1.497, 18.933], [6.78, 9.041, 22.788], [10.284, 3.791, 22.79], [8.632, 5.213, 20.195], [5.69, 6.768, 19.036], [10.284, 3.988, 20.645], [3.169, 2.986, 18.756], [6.809, 9.24, 20.556], [3.279, 2.349, 24.319], [10.268, 1.249, 20.253], [5.031, 2.675, 22.501], [6.251, 7.459, 16.709], [3.229, 3.965, 20.637], [4.742, 5.569, 20.268], [5.471, 8.468, 14.011], [10.28, -0.09, 24.256], [5.032, 7.924, 22.503], [1.53, -0.057, 22.304], [4.833, 1.928, 19.237], [6.914, 1.335, 20.441], [8.53, 5.203, 22.308], [1.379, 1.516, 15.069], [8.32, 0.921, 16.384], [10.281, 2.352, 24.316], [6.779, 5.162, 24.26], [6.28, 4.715, 16.71], [8.531, 1.206, 23.885], [1.548, 5.439, 20.13], [8.53, 7.924, 22.501], [3.279, -0.093, 24.254], [5.03, 1.202, 23.887], [10.321, 2.673, 18.722], [3.318, 9.832, 20.645], [10.358, 6.476, 20.408], [3.722, 7.719, 17.313], [7.219, -0.638, 17.023], [5.319, 9.434, 16.08], [1.096, 10.037, 14.92], [8.806, 9.31, 18.734], [3.25, 2.077, 15.172], [5.013, 6.098, 17.103], [3.704, 0.344, 15.552], [4.982, 2.726, 14.442], [9.93, -0.067, 15.604], [6.509, 3.39, 15.305], [8.292, 7.262, 14.385], [2.182, 3.811, 14.516], [9.586, 5.238, 14.31], [1.782, 8.812, 16.18], [10.377, 3.131, 14.568], [5.234, 9.592, 18.474], [6.686, 9.474, 13.199], [9.985, 2.384, 16.786], [8.576, 3.88, 18.721], [3.918, 5.617, 15.578], [8.305, 6.829, 19.055], [7.203, 10.452, 14.655], [7.655, 1.569, 11.959], [10.166, 7.109, 15.085], [1.409, 6.763, 18.279]]}, "notes_on_the_results": {"known_limit": "Where our DFT code holds a lanthanide's 4f shell in the core, it uses pslibrary's PAW files with an added f projector. That projector was set by agreement with VASP, so a repeat in VASP isn't wholly independent. "}, "run_times": ["melt and quench of 2 cells with the learned potential PET-MAD, 64 runs (170 atoms): 2,602 to 6,623 s each on 4 vCPUs (AMD EPYC, Intel Xeon).", "r²SCAN relaxation in our DFT code, 128 runs (170 atoms): 112 to 731 s each on 16 vCPUs (AMD EPYC, Intel Xeon).", "HSE06 single point in our DFT code, 4 runs (170 atoms): 587 to 910 s each on 16 vCPUs (AMD EPYC, Intel Xeon)."]}